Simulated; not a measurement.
{"formula": "K2TlSeS", "space_group": "P2_1/m", "property": "electric field gradients and quadrupole couplings", "method": {"name": "r²SCAN+rVV10", "program": "dft", "known_error": "In our tests on 74 crystals, 83 quadrupole couplings of various elements lay typically 10% from the measured ones, and within 25% four times in five, though small ones can be far off."}, "notes": ["The gradients are for atoms at rest. Vzz is the tensor's principal value of largest size. A coupling is the size of eQVzz/h, for the isotope's tabulated quadrupole moment Q (Stone, IAEA, INDC(NDS)-0833, 2021). A site's number counts its element's sites in the structure's order.", "Spin–orbit coupling is left out, which can move the gradients at and beside Tl. In our tests it moved some heavy elements' by next to nothing, and Bi's in Bi₂Se₃ by over half.", "We haven't compared a gradient at Tl with measurement, so the known error doesn't cover it."], "caution": "Some of these results are doubtful; see the notes after them.", "values": {"sites": {"K1": {"Vzz_1e21_V_per_m2": 1.34, "asymmetry": 0.08, "Vzz_axis": "at 84° to its shortest bond (to S)", "isotope": "39K", "quadrupole_coupling_size_MHz": 1.96, "highest_NQR_line_MHz": 0.98}, "K2": {"Vzz_1e21_V_per_m2": 1.37, "asymmetry": 0.08, "Vzz_axis": "at 84° to its shortest bond (to S)", "isotope": "39K", "quadrupole_coupling_size_MHz": 1.99, "highest_NQR_line_MHz": 0.997}, "Tl": {"Vzz_1e21_V_per_m2": 38.6, "asymmetry": 0.68}, "Se": {"Vzz_1e21_V_per_m2": 33.0, "asymmetry": 0.28}, "S": {"Vzz_1e21_V_per_m2": 10.8, "asymmetry": 0.02, "isotope": "33S", "quadrupole_coupling_size_MHz": 18.2, "highest_NQR_line_MHz": 9.1}}}, "structure": {"cell": {"a": 7.592, "b": 5.205, "c": 7.939, "beta": 92.02}, "sites": [["K", "2e", -0.001, 0.25, 0.2108], ["K", "2e", 0.4817, 0.25, 0.1652], ["Tl", "2e", 0.6927, 0.25, 0.5627], ["Se", "2e", 0.2806, 0.25, 0.5663], ["S", "2e", 0.7587, 0.25, 0.8824]], "relaxed_in": "r²SCAN+rVV10", "starting_structure": "a calculated one from the Alexandria database"}, "ground_state": {"method": "r²SCAN+rVV10", "program": "dft", "energy_above_hull_meV_per_atom": 49, "magnetic_order": "none"}, "notes_on_the_results": {"notes": ["At Tl, Se and S, a coarser mesh of k-points may change the gradient by up to a quarter, or by 0.04 × 10²¹ V/m² where it is small."]}, "run_times": {"this_property": ["r²SCAN+rVV10 single point with electric field gradients, 2 runs (10 atoms): 16 s (576 k-points) and 50 s (1,320 k-points) on 16 vCPUs."]}}